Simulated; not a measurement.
{"formula": "NaAgSn2Cl6", "space_group": "R3", "property": "Mössbauer parameters", "of": {"nucleus": "119Sn"}, "method": {"name": "r²SCAN+rVV10", "program": "dft", "known_error": "In our tests its isomer shifts missed 27 measured ones by 0.12 mm/s on average, and its splittings were typically a quarter off, and too large for tin(II)."}, "notes": ["The parameters are for atoms at rest. Velocities are for the γ ray of 23.87 keV. The splitting has the sign of eQVzz, for the excited level's tabulated quadrupole moment Q of −132 mb (Stone, IAEA, INDC(NDS)-0833, 2021). A site's number counts its element's sites in the structure's order.", "The isomer shift is against CaSnO₃ or SnO₂, from the density at the nucleus by a straight line that is fitted to the measured shifts of 27 sites. How well it ranks similar crystals hasn't been tested.", "Spin–orbit coupling is left out, which can move the gradients at and beside Sn. In our tests it moved some heavy elements' by next to nothing, and Bi's in Bi₂Se₃ by over half.", "The remaining notes are on the crystal's structure and ground state.", "r²SCAN+rVV10 puts Cu's and Ag's filled d levels too high, so such a compound's gap is typically 1 to 2 eV too narrow, and can close."], "structure": {"cell": {"a": 7.307, "c": 17.934}, "sites": [["Na", "3a", 0, 0, 0], ["Ag", "3a", 0, 0, 0.4897], ["Sn", "3a", 0, 0, 0.2029], ["Sn", "3a", 0, 0, 0.6977], ["Cl", "9b", 0.0391, 0.7414, 0.6058], ["Cl", "9b", 0.0378, 0.2963, 0.1082]], "relaxed_in": "r²SCAN+rVV10", "starting_structure": "a calculated one from the Alexandria database"}, "values": {"sites": {"Sn1": {"isomer_shift_mm_per_s": 3.99, "quadrupole_splitting_mm_per_s": 0.8, "Vzz_1e21_V_per_m2": -9.63, "asymmetry": 0, "Vzz_axis": "along c"}, "Sn2": {"isomer_shift_mm_per_s": 3.94, "quadrupole_splitting_mm_per_s": 0.85, "Vzz_1e21_V_per_m2": -10.3, "asymmetry": 0, "Vzz_axis": "along c"}}, "mean_isomer_shift_mm_per_s": 3.96}, "ground_state": {"method": "r²SCAN+rVV10", "program": "dft", "energy_above_hull_meV_per_atom": 39, "magnetic_order": "none"}, "notes_on_the_results": {"notes": ["By Löwdin's projections, Sn1's valence shell holds 1.91 s and 1.36 p electrons, of which the p orbital along the axis of Vzz holds 0.52 electrons, and the two across it 0.42 each on average; Sn2's valence shell holds 1.90 s and 1.37 p electrons, of which the p orbital along the axis of Vzz holds 0.53 electrons, and the two across it 0.42 each on average. These counts move charge from anions to cations, so they compare only between sites with like neighbours, and to about 0.03 electron. In our tests an imbalance of under 0.2 electron followed the gradient poorly. In a few test crystals an s electron was worth about +3.6 mm/s of shift, and a p electron −0.4."]}, "run_times": {"this_property": ["r²SCAN+rVV10 single point with electric field gradients (10 atoms, 5×5×5 k-mesh): 34 s on 4 vCPUs (Intel Xeon).", "r²SCAN+rVV10 single point (10 atoms, 5×5×5 k-mesh): 37 s on 4 vCPUs (Intel Xeon).", "Together these used 4.7 vCPU-minutes."]}}